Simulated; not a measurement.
{"formula": "SrCu2GaAl", "space_group": "P4/nmm", "property": "electric field gradients and quadrupole couplings", "method": {"name": "r²SCAN", "program": "dft", "known_error": "In our tests on 74 crystals, 83 quadrupole couplings of various elements lay typically 10% from the measured ones, and within 25% four times in five, though small ones can be far off."}, "notes": ["The gradients are for atoms at rest. Vzz is the tensor's principal value of largest size. A coupling is the size of eQVzz/h, for the isotope's tabulated quadrupole moment Q (Stone, IAEA, INDC(NDS)-0833, 2021). A site's number counts its element's sites in the structure's order."], "caution": "Some of these results are doubtful; see the notes after them.", "values": {"sites": {"Sr": {"Vzz_1e21_V_per_m2": 0.94, "asymmetry": 0.0, "isotope": "87Sr", "quadrupole_coupling_size_MHz": 6.91, "highest_NQR_line_MHz": 1.15}, "Cu1": {"Vzz_1e21_V_per_m2": 1.53, "asymmetry": 0.0, "Vzz_axis": "along c", "isotope": "63Cu", "quadrupole_coupling_size_MHz": 8.16, "highest_NQR_line_MHz": 4.08}, "Cu2": {"Vzz_1e21_V_per_m2": -0.22, "asymmetry": 0.0, "Vzz_axis": "along c (towards a neighbouring Al)", "isotope": "63Cu", "quadrupole_coupling_size_MHz": 1.18, "highest_NQR_line_MHz": 0.592}, "Ga": {"Vzz_1e21_V_per_m2": -3.73, "asymmetry": 0.0, "isotope": "69Ga", "quadrupole_coupling_size_MHz": 15.4, "highest_NQR_line_MHz": 7.71}, "Al": {"Vzz_1e21_V_per_m2": 0.38, "asymmetry": 0.0, "isotope": "27Al", "quadrupole_coupling_size_MHz": 1.36, "highest_NQR_line_MHz": 0.408}}}, "structure": {"origin_choice": 2, "cell": {"a": 4.324, "c": 10.193}, "sites": [["Sr", "2c", 0.25, 0.25, 0.2515], ["Cu", "2a", 0.75, 0.25, 0], ["Cu", "2c", 0.25, 0.25, 0.6295], ["Ga", "2b", 0.75, 0.25, 0.5], ["Al", "2c", 0.25, 0.25, 0.8846]], "relaxed_in": "r²SCAN", "starting_structure": "a calculated one from the Open Quantum Materials Database"}, "ground_state": {"method": "r²SCAN", "program": "dft", "energy_above_hull_meV_per_atom": 118, "magnetic_order": "none"}, "notes_on_the_results": {"notes": ["At Cu2, a coarser mesh of k-points changes the gradient by 16%.", "By Löwdin's projections, Cu1's d orbitals hold 9.72 electrons, and dxy + dx²−y² − (dxz + dyz)/2 − dz² is −0.01, with z along the axis of Vzz; Cu2's d orbitals hold 9.70 electrons, and dxy + dx²−y² − (dxz + dyz)/2 − dz² is −0.02, with z along the axis of Vzz. These counts move charge from anions to cations, so they compare only between sites with like neighbours, and to about 0.03 electron. A positive imbalance makes Vzz more positive, but uneven p orbitals, which aren't counted, often outweigh it.", "At Sr, Ga and Al, a coarser mesh of k-points may change the gradient by up to a quarter, or by 0.04 × 10²¹ V/m² where it is small."]}, "run_times": {"this_property": ["r²SCAN single point with electric field gradients (10 atoms, 2,048 k-points): 28 s on 16 vCPUs (Intel Xeon).", "r²SCAN single point with electric field gradients (10 atoms, 968 k-points): 50 s on 4 vCPUs (Intel Xeon).", "r²SCAN single point (10 atoms, 486 k-points): 44 s on 4 vCPUs (Intel Xeon).", "Together these used 14 vCPU-minutes."]}}